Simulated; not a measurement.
{"formula": "MgMn5Cl12", "space_group": "C2/m", "property": "magnetic ordering temperature, exchange couplings and magnons", "method": {"name": "r²SCAN+U+rVV10 (U = 1.7 eV on Mn) fit to collinear orders' energies, with a classical Monte Carlo", "program": "The DFT code and UppASD 6.0.2", "known_error": "On oxides and fluorides with a U it was mostly too low, and came within a quarter of the measured ordering temperature for 7 of 9 in our first test but only 1 of 11 in a second, where it gave 0.1 to 2 times the measured one, and it was far too high for a ferromagnetic iodide."}, "notes": ["These values belong to the calculated collinear order, which may well not be the real one, and another order would have others.", "The couplings are from the energies of collinear orders, with the relaxed crystal held. 36 runs were made, in cells of up to 36 atoms. The k-meshes have 12 to 24 points.", "The Curie–Weiss temperature is much rougher than an ordering temperature, and can have the wrong sign where couplings compete.", "A coupling's neighbours are the number of such pairs that an atom of its first site has, on average.", "With the same couplings, quantum spins S would have mean-field and Curie–Weiss temperatures (S + 1)/S times as large as these classical ones.", "With a U the couplings and magnons may still be too strong. Classical spins order too low, which can hide that in the temperature.", "An element's sites are numbered as they come in the structure.", "The remaining notes are on the crystal's structure and ground state.", "In our tests on five chlorides and bromides, the gap in r²SCAN with a U was up to 1.5 eV too narrow.", "r²SCAN+U+rVV10 can choose the wrong magnetic order, or give one to a crystal that really has none."], "caution": "Some of these results are doubtful; see the notes after them.", "values": {"curie_temperature_K": null, "mean_field_temperature_K": null, "curie_weiss_temperature_K": 5.5, "model_keeps_the_order": null, "magnon_bandwidth_meV": null, "mean_spins_with_what_they_induce_μB": {"Mn1": 5.0, "Mn2": 5.0, "Mn3": 5.0}, "chief_couplings": [{"pair": "Mn1–Mn3", "distance_Å": 3.68, "neighbours": 2, "spins": "parallel", "J_meV": 0.59}, {"pair": "Mn1–Mn3", "distance_Å": 3.68, "neighbours": 4, "spins": "parallel", "J_meV": 0.58}, {"pair": "Mn1–Mn3", "distance_Å": 7.36, "neighbours": 4, "spins": "parallel", "J_meV": -0.28}, {"pair": "Mn2–Mn2", "distance_Å": 3.68, "neighbours": 1, "spins": "parallel", "J_meV": 0.55}, {"pair": "Mn2–Mn2", "distance_Å": 3.68, "neighbours": 2, "spins": "parallel", "J_meV": 0.39}, {"pair": "Mn2–Mn2", "distance_Å": 7.36, "neighbours": 2, "spins": "parallel", "J_meV": -0.33}, {"pair": "Mn3–Mn3", "distance_Å": 3.68, "neighbours": 1, "spins": "parallel", "J_meV": 0.53}, {"pair": "Mn3–Mn3", "distance_Å": 3.68, "neighbours": 2, "spins": "parallel", "J_meV": 0.52}, {"pair": "Mn3–Mn3", "distance_Å": 7.36, "neighbours": 1, "spins": "parallel", "J_meV": -0.42}, {"pair": "Mn1–Mn2", "distance_Å": 6.19, "neighbours": 4, "spins": "opposed", "J_meV": -0.05}, {"pair": "Mn2–Mn3", "distance_Å": 6.19, "neighbours": 2, "spins": "opposed", "J_meV": -0.09}, {"pair": "Mn2–Mn3", "distance_Å": 6.19, "neighbours": 2, "spins": "opposed", "J_meV": -0.04}]}, "structure": {"cell": {"a": 6.374, "b": 11.039, "c": 11.821, "beta": 100.35}, "sites": [["Mg", "2a", 0, 0, 0], ["Mn", "2d", 0, 0.5, 0.5], ["Mn", "4g", 0, 0.3333, 0], ["Mn", "4h", 0, 0.1667, 0.5], ["Cl", "4i", 0.1268, 0, 0.3802], ["Cl", "4i", 0.2891, 0, 0.8814], ["Cl", "8j", 0.2038, 0.1643, 0.1186], ["Cl", "8j", 0.1266, 0.3333, 0.3798]], "relaxed_in": "r²SCAN+U+rVV10 (U = 1.7 eV on Mn)", "starting_structure": "a guess, made by putting other elements into another crystal's structure, and relaxing or resizing it with learned potentials"}, "ground_state": {"method": "r²SCAN+U+rVV10", "program": "dft", "energy_above_hull_meV_per_atom": 1, "magnetic_order": "ferrimagnetic", "kind_of_order_is_decided_in_this_method": false}, "notes_on_the_results": {"notes": ["They are fitted to E = −Σ J e·e over pairs of unit vectors, so a positive J favours parallel spins. There are 21 couplings, out to 7.4 Å, which take in those of longer bonds. Of the couplings, 9 are too small to tell from none, and taken as none. The fit has no separate term for 3 bonds within that reach, the shortest at 7.36 Å, so their couplings are either missing or taken in by others. The fit misses the energies by 0.06 meV per spin, where those energies span 2.0 meV per spin. So large a misfit could hide weak couplings that matter, so the results are rough.", "All of one atom's couplings add up to: Mn1 +2.60, Mn2 +1.02, Mn3 +2.61 meV. In such a sum each counts as positive where it favours this order. In the model, parallel spins lie 0.28 meV per spin above this order, with the structure held.", "Cooled in UppASD, the model ends in a spiral or canted state, 0.10 meV per spin below this order. That gain is 9.6% of the cooled state's energy. In that state the Mn1–Mn3 pairs at 3.68 Å that are parallel in this order have a mean cosine of +0.75, and the Mn1–Mn3 pairs at 7.36 Å that are parallel in this order have a mean cosine of −0.20. The gain is under twice what the fit misses its own energies by, so it doesn't show which state is really lower.", "In a classical Monte Carlo (UppASD) the cooled state orders at 2.9 K, against 9.7 K in mean field. Since that state isn't the collinear order that was calculated, neither of its temperatures is given as a value. In a ferrimagnet the Curie–Weiss temperature describes only the susceptibility far above the transition, and says little about the transition itself.", "The remaining notes are on the crystal's structure and ground state.", "The magnetic order is undecided, since the lowest states are too close to rank with confidence."]}, "run_times": {"this_property": ["r²SCAN+U+rVV10 single point, 36 runs (spin-polarised): from 10 s (18 atoms, 24 k-points) to 48 s (36 atoms, 12 k-points) on 16 vCPUs (Intel Xeon), summing to 15 min.", "UppASD, classical Heisenberg Monte Carlo temperature scan with the model's ground state (5 spins and 31 couplings per cell, supercells of some thousands of spins): 2.3 min on 16 vCPUs (AMD EPYC).", "Together these used 4.6 vCPU-hours."]}}